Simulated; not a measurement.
{"series": "added X (10.6 per nm², or 3/4 for each (1×1) cell of the unreconstructed face), on W(110), with half a layer of O in threefold hollows (2×1)", "what_changes": "the halogen X", "about": "These values are gathered from the members' own records, and the series may have further members that aren't given here. A pair of members is compared in the methods that have both. The methods disagree on it if two put it in opposite orders, each by more than any stated margin, and it's otherwise too close to tell if one is within that margin. Signs are counted likewise. A percentage is null where the mean size is within the margin. Agreement between methods doesn't show that they're right.", "quantities": [{"quantity": "the mean energy of 1/2 X₂(g) → X(surface), in eV", "methods_and_checks": ["r²SCAN+rVV10, on the lowest structures that a search on learned potentials and DFT's relaxations found. A mean or a change counts from the starting surface. RPBE and rev-vdW-DF2 are single points on the r²SCAN+rVV10 structures and lattice, and of those only rev-vdW-DF2 has dispersion. The cell keeps the untreated lattice, so a modified layer can be strained. Energies have no zero-point, thermal or spin–orbit terms, and none is a barrier. Against measurements, r²SCAN+rVV10 overbound atoms on metals by a mean 12% of their bonds (28% for halogens), where RPBE erred by 5%, and its shifts of levels were off by 38%. Both missed our marks."], "agreement": {"margin": 0.03, "all methods": {"on_each_pair's_order": {"agree": 1, "disagree": 0}}, "RPBE against r²SCAN+rVV10": {"on_each_pair's_order": {"agree": 1, "disagree": 0}, "mean_difference": 0.615, "mean_absolute_difference_as_percent_of_the_mean_size": 22.4}, "rev-vdW-DF2 against r²SCAN+rVV10": {"on_each_pair's_order": {"agree": 1, "disagree": 0}, "mean_difference": 0.22, "mean_absolute_difference_as_percent_of_the_mean_size": 8.0}}}, {"quantity": "the change of the work function, in eV", "methods_and_checks": ["r²SCAN+rVV10, on the lowest structures that a search on learned potentials and DFT's relaxations found. A mean or a change counts from the starting surface. RPBE and rev-vdW-DF2 are single points on the r²SCAN+rVV10 structures and lattice, and of those only rev-vdW-DF2 has dispersion. The cell keeps the untreated lattice, so a modified layer can be strained. Energies have no zero-point, thermal or spin–orbit terms, and none is a barrier. Against measurements, r²SCAN+rVV10 overbound atoms on metals by a mean 12% of their bonds (28% for halogens), where RPBE erred by 5%, and its shifts of levels were off by 38%. Both missed our marks. A rebuilt layer's shift of levels depends on the structure that its search ended in, which all the methods share. In 76 such layers a second search moved it by a mean 22% (0.24 eV) in r²SCAN+rVV10, and by up to 2 eV, with a change of sign. It moved 78 plain overlayers' shifts by a mean 4%, and seven of those by 0.05 to 0.5 eV."], "agreement": {"margin": 0.03, "all methods": {"on_each_pair's_order": {"agree": 1, "disagree": 0}}, "RPBE against r²SCAN+rVV10": {"on_each_pair's_order": {"agree": 1, "disagree": 0}, "mean_difference": -0.01, "mean_absolute_difference_as_percent_of_the_mean_size": 4.0}, "rev-vdW-DF2 against r²SCAN+rVV10": {"on_each_pair's_order": {"agree": 1, "disagree": 0}, "mean_difference": -0.085, "mean_absolute_difference_as_percent_of_the_mean_size": 8.4}}}, {"quantity": "the energy to take off WX₅(g), in eV", "methods_and_checks": ["r²SCAN+rVV10. Each value is one local removal from the lowest structure that a search found, with ligands from within 5 Å. What stays behind was only relaxed, so a value is an upper bound, and can jump by several eV between members with the atom that was within reach and how well its hole heals. All the methods share those structures, so their agreement doesn't make such a jump a trend in etching. None has been checked against a measurement. RPBE and rev-vdW-DF2 are single points on the r²SCAN+rVV10 structures and lattice, and of those only rev-vdW-DF2 has dispersion. The cell keeps the untreated lattice, so a modified layer can be strained. Energies have no zero-point, thermal or spin–orbit terms, and none is a barrier."], "agreement": {"margin": 0.03, "all methods": {"on_each_pair's_order": {"agree": 1, "disagree": 0}}, "RPBE against r²SCAN+rVV10": {"on_each_pair's_order": {"agree": 1, "disagree": 0}, "mean_difference": -1.35, "mean_absolute_difference_as_percent_of_the_mean_size": 116.4}, "rev-vdW-DF2 against r²SCAN+rVV10": {"on_each_pair's_order": {"agree": 1, "disagree": 0}, "mean_difference": -0.03, "mean_absolute_difference_as_percent_of_the_mean_size": 14.7}}}, {"quantity": "the energy to take off WO₂X₂(g), in eV", "methods_and_checks": ["r²SCAN+rVV10. Each value is one local removal from the lowest structure that a search found, with ligands from within 5 Å. What stays behind was only relaxed, so a value is an upper bound, and can jump by several eV between members with the atom that was within reach and how well its hole heals. All the methods share those structures, so their agreement doesn't make such a jump a trend in etching. None has been checked against a measurement. RPBE and rev-vdW-DF2 are single points on the r²SCAN+rVV10 structures and lattice, and of those only rev-vdW-DF2 has dispersion. The cell keeps the untreated lattice, so a modified layer can be strained. Energies have no zero-point, thermal or spin–orbit terms, and none is a barrier."], "agreement": {"margin": 0.03, "all methods": {"on_each_pair's_order": {"agree": 1, "disagree": 0}}, "RPBE against r²SCAN+rVV10": {"on_each_pair's_order": {"agree": 1, "disagree": 0}, "mean_difference": -0.985, "mean_absolute_difference_as_percent_of_the_mean_size": 35.9}, "rev-vdW-DF2 against r²SCAN+rVV10": {"on_each_pair's_order": {"agree": 1, "disagree": 0}, "mean_difference": -0.235, "mean_absolute_difference_as_percent_of_the_mean_size": 8.6}}}, {"quantity": "the energy to take off WOX₄(g), in eV"}]}